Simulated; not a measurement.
{"material": "amorphous Ga₀.₉Mg₀.₁O₁.₄₅ on Ge", "family": "amorphous insulators on silicon, germanium and other cubic channels", "design": {"channel": "Ge", "host": "Ga", "guest": "Mg", "share": 0.1, "nitrogen": 0}, "what": "one periodic stack of amorphous Ga₀.₉Mg₀.₁O₁.₄₅ and Ge(001), with two interfaces", "formula": "Ga56Mg6Ge88O106", "method": "A stack is periodic, with two abrupt interfaces on Ge(001), and has no native oxide, interlayer, hydrogen or fixed charge. The insulator has just enough extra anions to take the electrons of the faces' cut bonds. The insulator was melted and quenched between the faces by the learned potential PET-MAD, with every mass set to 25 u, under restraints that keep the channel whole, its back bonds free of anions, the anions apart and the film unpolarised. Then r²SCAN relaxed it for up to about eight steps at one k-point, with the channel's inner planes held, and lined up the two sides by the potentials at their atoms. The insulator's edges are medians over 6 cells of the glass alone, which PET-MAD quenched and r²SCAN relaxed. They are from PBE0 with 1/ε∞ of exact exchange, in one snapshot of PET-MAD's zero-point and 300 K vibrations. The channel's edges are HSE06's at r²SCAN's lattice, with the valence edge raised as spin–orbit coupling raises r²SCAN's. The code is our DFT code, but for the channel's lattice and spin–orbit shift and the glass's ε∞, which are VASP's.", "check_against_measurements": {"summary": "This method failed its check, against internal photoemission from one group on 12 channels and photoemission from seven groups on silicon. Between channels, a change in the insulator's conduction edge over the channel's valence edge was 0.68 eV off (root mean square), where 0.5 was allowed and predicting no change gives 0.70. A change of insulator was 0.69 eV off for electrons, against 0.64, and 0.87 for holes, against 0.92. Without silica, both were about twice as far off as predicting no change. Against internal photoemission, the conduction edges of insulators other than silica lay 0.5 eV too low on silicon, on average, and 0.5 eV too high on germanium. Barriers for holes were 0.7 eV too high on average, and Al₂O₃'s and HfO₂'s on silicon 0.9 to 2.3 eV too high. Nine of the alloy channels weren't compared, SiGe among them. The channel's gap, which the barrier for electrons subtracts, is unchecked, as are the density, the permittivity and the bonds.", "properties": {}}, "caveats": ["The potential feels no long-range field, and it sets where the ions near the interface end up, and so the interface's dipole. Melting eight pairs again in r²SCAN moved their mean barriers by up to 0.7 eV, and the standard errors leave that out.", "A stack has a gap if r²SCAN gives it over 0.3 eV at its one k-point. The others are averaged in, and the mean is unsound if they are the majority.", "By our own rule, a cell is partly crystallised if its cations' strongest Bragg peak is over half a perfect crystal's. Glassy ones have 0.15 to 0.4 of it, and some lie between.", "The hybrid's gaps of these glasses can miss those of real films by about 2 eV either way. Silica's is 9.9 eV against a measured 8.9 (Afanas'ev and Stesmans, 2000)."], "this_stack": {"electron_barrier_ev": 0.795, "hole_barrier_ev": 3.415, "r2scan_gap_at_one_k_point_ev": 0.546}, "mean_of_all_stacks": {"electron_barrier_ev": 0.499, "hole_barrier_ev": 3.71, "percent_with_a_gap": 90.0}, "partly_crystallised": false, "strongest_bragg_peak_of_the_cations": 0.237, "mean_atom_of_the_channel_faces": {"bonds_to_insulator_anions": 1.938, "bonds_to_insulator_cations": 0.0, "bonds_along_the_face": 0.0, "share_with_under_four_bonds": 0.062}, "largest_force_left_ev_angstrom": 0.093, "quench_ps": 15.0, "structure_from_learned_potential": {"lattice_angstrom": [[11.361, 0.0, 0.0], [0.0, 11.361, 0.0], [0.0, 0.0, 33.214]], "sites_fractional": [["Ge", 0.0279, 0.0007, 0.4368], ["Ge", 0.2275, 0.2253, 0.4314], ["Ge", 0.0213, 0.5146, 0.4428], ["Ge", 0.2497, 0.7159, 0.4303], ["Ge", 0.5298, 0.0096, 0.4281], ["Ge", 0.7415, 0.2204, 0.429], ["Ge", 0.517, 0.5233, 0.4264], ["Ge", 0.7399, 0.7319, 0.4186], ["Ge", 0.1199, 0.3747, 0.3896], ["Ge", 0.3755, 0.1198, 0.3889], ["Ge", 0.1339, 0.8658, 0.3896], ["Ge", 0.3746, 0.6154, 0.3812], ["Ge", 0.6313, 0.3719, 0.3886], ["Ge", 0.8859, 0.1112, 0.388], ["Ge", 0.6282, 0.8758, 0.3806], ["Ge", 0.892, 0.6128, 0.3864], ["Ge", 0.0, 0.2488, 0.3447], ["Ge", 0.251, 0.9967, 0.3447], ["Ge", 0.0026, 0.7517, 0.3441], ["Ge", 0.2443, 0.4915, 0.3425], ["Ge", 0.4993, 0.2498, 0.3453], ["Ge", 0.7551, 0.0028, 0.3417], ["Ge", 0.4968, 0.7504, 0.3415], ["Ge", 0.7535, 0.4985, 0.3439], ["Ge", 0.125, 0.125, 0.2993], ["Ge", 0.375, 0.375, 0.2993], ["Ge", 0.125, 0.625, 0.2993], ["Ge", 0.375, 0.875, 0.2993], ["Ge", 0.625, 0.125, 0.2993], ["Ge", 0.875, 0.375, 0.2993], ["Ge", 0.625, 0.625, 0.2993], ["Ge", 0.875, 0.875, 0.2993], ["Ge", 0.0, 0.0, 0.2565], ["Ge", 0.25, 0.25, 0.2565], ["Ge", 0.0, 0.5, 0.2565], ["Ge", 0.25, 0.75, 0.2565], ["Ge", 0.5, 0.0, 0.2565], ["Ge", 0.75, 0.25, 0.2565], ["Ge", 0.5, 0.5, 0.2565], ["Ge", 0.75, 0.75, 0.2565], ["Ge", 0.125, 0.375, 0.2138], ["Ge", 0.375, 0.125, 0.2138], ["Ge", 0.125, 0.875, 0.2138], ["Ge", 0.375, 0.625, 0.2138], ["Ge", 0.625, 0.375, 0.2138], ["Ge", 0.875, 0.125, 0.2138], ["Ge", 0.625, 0.875, 0.2138], ["Ge", 0.875, 0.625, 0.2138], ["Ge", 0.0, 0.25, 0.171], ["Ge", 0.25, 0.0, 0.171], ["Ge", 0.0, 0.75, 0.171], ["Ge", 0.25, 0.5, 0.171], ["Ge", 0.5, 0.25, 0.171], ["Ge", 0.75, 0.0, 0.171], ["Ge", 0.5, 0.75, 0.171], ["Ge", 0.75, 0.5, 0.171], ["Ge", 0.125, 0.125, 0.1283], ["Ge", 0.375, 0.375, 0.1283], ["Ge", 0.125, 0.625, 0.1283], ["Ge", 0.375, 0.875, 0.1283], ["Ge", 0.625, 0.125, 0.1283], ["Ge", 0.875, 0.375, 0.1283], ["Ge", 0.625, 0.625, 0.1283], ["Ge", 0.875, 0.875, 0.1283], ["Ge", 0.0011, 0.0048, 0.0838], ["Ge", 0.2535, 0.2481, 0.084], ["Ge", 0.0069, 0.4981, 0.0862], ["Ge", 0.2561, 0.7419, 0.0836], ["Ge", 0.5065, 0.0013, 0.0855], ["Ge", 0.7536, 0.2453, 0.0817], ["Ge", 0.5011, 0.5017, 0.0843], ["Ge", 0.7502, 0.7511, 0.0858], ["Ge", 0.1317, 0.3784, 0.0416], ["Ge", 0.3912, 0.1314, 0.0426], ["Ge", 0.1355, 0.8796, 0.0456], ["Ge", 0.3875, 0.6237, 0.0363], ["Ge", 0.6277, 0.3807, 0.0417], ["Ge", 0.886, 0.1273, 0.0348], ["Ge", 0.6387, 0.8856, 0.0426], ["Ge", 0.8868, 0.6316, 0.0472], ["Ge", 0.0012, 0.2787, 0.9935], ["Ge", 0.2873, 0.9789, 0.0056], ["Ge", 0.9936, 0.7725, 0.0051], ["Ge", 0.2719, 0.4766, 0.994], ["Ge", 0.4911, 0.2756, 0.9963], ["Ge", 0.7801, 0.9769, 0.9927], ["Ge", 0.5082, 0.7766, 0.9985], ["Ge", 0.7824, 0.4917, 0.0061], ["Mg", 0.1265, 0.7728, 0.6063], ["O", 0.6277, 0.1213, 0.4445], ["O", 0.065, 0.6789, 0.8796], ["Ga", 0.8746, 0.9899, 0.8064], ["O", 0.6816, 0.5214, 0.7365], ["O", 0.7296, 0.9288, 0.788], ["Ga", 0.2677, 0.1176, 0.6976], ["Ga", 0.946, 0.9332, 0.5343], ["O", 0.2255, 0.0386, 0.9624], ["O", 0.5799, 0.7054, 0.617], ["Mg", 0.1981, 0.9347, 0.9155], ["O", 0.0542, 0.8496, 0.7426], ["O", 0.1244, 0.1487, 0.7211], ["O", 0.6163, 0.6432, 0.4318], ["O", 0.4961, 0.3273, 0.7804], ["O", 0.0392, 0.0146, 0.8183], ["O", 0.4318, 0.84, 0.8287], ["Ga", 0.8137, 0.2267, 0.8664], ["O", 0.4138, 0.1469, 0.8969], ["Ga", 0.3476, 0.2613, 0.5228], ["O", 0.1366, 0.6224, 0.4489], ["O", 0.0881, 0.2651, 0.9493], ["O", 0.4969, 0.4082, 0.8898], ["O", 0.066, 0.9155, 0.5732], ["Ga", 0.047, 0.4365, 0.7105], ["Ga", 0.777, 0.4534, 0.6976], ["Ga", 0.826, 0.4387, 0.539], ["Ga", 0.0137, 0.1797, 0.6639], ["Ga", 0.0758, 0.3452, 0.8932], ["Ga", 0.8248, 0.4572, 0.9194], ["Ga", 0.6797, 0.5765, 0.6131], ["Ga", 0.2905, 0.5763, 0.7438], ["Ga", 0.1631, 0.6012, 0.8378], ["Ga", 0.5369, 0.4508, 0.7458], ["O", 0.99, 0.0113, 0.6672], ["O", 0.8863, 0.8648, 0.9825], ["Ga", 0.7658, 0.1619, 0.5211], ["Mg", 0.0338, 0.4889, 0.5904], ["O", 0.3075, 0.2341, 0.6601], ["O", 0.0742, 0.7108, 0.9658], ["Ga", 0.1942, 0.8227, 0.7689], ["Ga", 0.9098, 0.6981, 0.681], ["O", 0.2434, 0.3144, 0.8875], ["O", 0.7477, 0.9206, 0.6307], ["O", 0.3793, 0.5868, 0.557], ["Ga", 0.4674, 0.7898, 0.497], ["O", 0.1948, 0.2203, 0.8052], ["O", 0.6377, 0.215, 0.8554], ["Ga", 0.2887, 0.1792, 0.8518], ["O", 0.6299, 0.4804, 0.8131], ["O", 0.7547, 0.5583, 0.9585], ["O", 0.2406, 0.9569, 0.6847], ["O", 0.986, 0.9319, 0.4809], ["Mg", 0.3337, 0.4621, 0.8987], ["Ga", 0.0843, 0.9016, 0.6905], ["O", 0.7703, 0.3131, 0.9099], ["Ga", 0.3867, 0.0046, 0.7771], ["O", 0.6781, 0.4561, 0.6534], ["Ga", 0.5899, 0.8686, 0.8123], ["O", 0.1566, 0.1554, 0.5388], ["Ga", 0.3397, 0.9159, 0.6398], ["O", 0.4031, 0.0838, 0.8251], ["O", 0.5353, 0.3339, 0.704], ["O", 0.0296, 0.9239, 0.8984], ["O", 0.6662, 0.1884, 0.7619], ["O", 0.1824, 0.4772, 0.6169], ["O", 0.4548, 0.8659, 0.5465], ["O", 0.3293, 0.7691, 0.471], ["O", 0.5803, 0.6809, 0.5164], ["O", 0.1135, 0.7004, 0.7959], ["Ga", 0.0964, 0.1008, 0.7743], ["O", 0.2866, 0.0491, 0.6106], ["O", 0.5021, 0.9457, 0.4762], ["Ga", 0.8235, 0.0218, 0.6611], ["Ga", 0.6868, 0.6875, 0.9175], ["Ga", 0.4934, 0.7477, 0.7415], ["Ga", 0.033, 0.0674, 0.8704], ["O", 0.3615, 0.3527, 0.9748], ["O", 0.0466, 0.7669, 0.6625], ["O", 0.7704, 0.7958, 0.465], ["O", 0.1921, 0.0863, 0.884], ["O", 0.8078, 0.6908, 0.6389], ["Ga", 0.8909, 0.4087, 0.7822], ["O", 0.4515, 0.5799, 0.7347], ["O", 0.2299, 0.9769, 0.7755], ["O", 0.8411, 0.797, 0.5451], ["O", 0.3951, 0.115, 0.7338], ["O", 0.9833, 0.2248, 0.8725], ["Ga", 0.9555, 0.7345, 0.7762], ["O", 0.3012, 0.6142, 0.8685], ["O", 0.0431, 0.3948, 0.7642], ["Ga", 0.5111, 0.0113, 0.5319], ["O", 0.394, 0.4566, 0.6433], ["Ga", 0.8077, 0.1665, 0.7314], ["O", 0.291, 0.2889, 0.4734], ["Ga", 0.6441, 0.298, 0.8073], ["O", 0.5886, 0.4841, 0.5763], ["O", 0.8481, 0.7534, 0.7313], ["O", 0.7982, 0.802, 0.8981], ["O", 0.8344, 0.0532, 0.8607], ["O", 0.9061, 0.0979, 0.5403], ["O", 0.0486, 0.1675, 0.6088], ["O", 0.7546, 0.0118, 0.7116], ["Ga", 0.016, 0.2194, 0.5545], ["Mg", 0.4339, 0.7343, 0.5849], ["O", 0.6019, 0.943, 0.8657], ["O", 0.4917, 0.9398, 0.6477], ["O", 0.7308, 0.0213, 0.9453], ["O", 0.7941, 0.5461, 0.5008], ["O", 0.6144, 0.7858, 0.7037], ["O", 0.6133, 0.7207, 0.7853], ["O", 0.5071, 0.9091, 0.7613], ["Mg", 0.2476, 0.1877, 0.9331], ["O", 0.8492, 0.1847, 0.6744], ["Ga", 0.7469, 0.6989, 0.5078], ["Ga", 0.3727, 0.1891, 0.6039], ["Ga", 0.5027, 0.5248, 0.5249], ["O", 0.5987, 0.7609, 0.9565], ["O", 0.7444, 0.5608, 0.8843], ["Ga", 0.7226, 0.8704, 0.735], ["O", 0.0737, 0.3319, 0.6704], ["O", 0.3881, 0.8716, 0.9866], ["O", 0.8212, 0.5413, 0.584], ["O", 0.2595, 0.5074, 0.7927], ["Ga", 0.4029, 0.742, 0.8716], ["O", 0.8838, 0.3843, 0.9857], ["O", 0.2265, 0.5215, 0.9441], ["Ga", 0.8813, 0.699, 0.5879], ["O", 0.9891, 0.4702, 0.9178], ["O", 0.9181, 0.1099, 0.7678], ["O", 0.3528, 0.8764, 0.8998], ["O", 0.0317, 0.6548, 0.5836], ["Ga", 0.5951, 0.5157, 0.8657], ["O", 0.2925, 0.7834, 0.6154], ["O", 0.8384, 0.3418, 0.7325], ["O", 0.875, 0.576, 0.7892], ["O", 0.5448, 0.664, 0.883], ["O", 0.9759, 0.3745, 0.5508], ["O", 0.8102, 0.3192, 0.8178], ["Ga", 0.953, 0.7989, 0.8745], ["O", 0.4461, 0.522, 0.4721], ["Ga", 0.3258, 0.4768, 0.5912], ["O", 0.9077, 0.8207, 0.8209], ["Ga", 0.531, 0.3755, 0.6508], ["Ga", 0.4422, 0.9899, 0.8715], ["O", 0.5285, 0.2528, 0.6134], ["O", 0.3148, 0.7407, 0.7448], ["O", 0.2052, 0.4888, 0.7067], ["Ga", 0.1484, 0.0538, 0.5818], ["O", 0.9234, 0.5349, 0.694], ["O", 0.5698, 0.2306, 0.9548], ["Ga", 0.5887, 0.3202, 0.566], ["Ga", 0.2389, 0.3888, 0.66], ["Ga", 0.1656, 0.3778, 0.8006], ["O", 0.4131, 0.131, 0.5482], ["O", 0.1267, 0.1168, 0.4493], ["Ga", 0.6168, 0.8392, 0.6473], ["Ga", 0.7399, 0.9574, 0.8953], ["O", 0.4932, 0.3504, 0.5228], ["O", 0.8045, 0.2489, 0.4758], ["O", 0.0958, 0.4492, 0.8453], ["Ga", 0.5199, 0.2104, 0.7396], ["O", 0.3108, 0.3197, 0.5747], ["Ga", 0.5464, 0.2523, 0.9004], ["Ga", 0.7148, 0.5975, 0.7849], ["O", 0.7436, 0.3007, 0.5526], ["O", 0.6556, 0.0656, 0.5387], ["Ga", 0.0848, 0.5986, 0.928]]}, "structure_after_r2scan": {"lattice_angstrom": [[11.361, 0.0, 0.0], [0.0, 11.361, 0.0], [0.0, 0.0, 33.214]], "sites_fractional": [["Ge", 0.0169, 0.0008, 0.4356], ["Ge", 0.2155, 0.2281, 0.43], ["Ge", 0.0179, 0.5162, 0.4478], ["Ge", 0.2424, 0.7193, 0.4286], ["Ge", 0.5227, 0.009, 0.4284], ["Ge", 0.7327, 0.2224, 0.4284], ["Ge", 0.5101, 0.5234, 0.4264], ["Ge", 0.7347, 0.7309, 0.4191], ["Ge", 0.1085, 0.3806, 0.3883], ["Ge", 0.3701, 0.1218, 0.3882], ["Ge", 0.1265, 0.8671, 0.3887], ["Ge", 0.3697, 0.6161, 0.3807], ["Ge", 0.625, 0.3726, 0.388], ["Ge", 0.8788, 0.114, 0.3877], ["Ge", 0.6227, 0.8752, 0.3803], ["Ge", 0.8906, 0.6088, 0.3872], ["Ge", 0.998, 0.2475, 0.3441], ["Ge", 0.2479, 0.9959, 0.3445], ["Ge", 0.9986, 0.7477, 0.3441], ["Ge", 0.2411, 0.4898, 0.3423], ["Ge", 0.4972, 0.2486, 0.3448], ["Ge", 0.7522, 0.0013, 0.3418], ["Ge", 0.4944, 0.7477, 0.3412], ["Ge", 0.7515, 0.4988, 0.3442], ["Ge", 0.125, 0.125, 0.2993], ["Ge", 0.375, 0.375, 0.2993], ["Ge", 0.125, 0.625, 0.2993], ["Ge", 0.375, 0.875, 0.2993], ["Ge", 0.625, 0.125, 0.2993], ["Ge", 0.875, 0.375, 0.2993], ["Ge", 0.625, 0.625, 0.2993], ["Ge", 0.875, 0.875, 0.2993], ["Ge", 0.0, 0.0, 0.2565], ["Ge", 0.25, 0.25, 0.2565], ["Ge", 0.0, 0.5, 0.2565], ["Ge", 0.25, 0.75, 0.2565], ["Ge", 0.5, 0.0, 0.2565], ["Ge", 0.75, 0.25, 0.2565], ["Ge", 0.5, 0.5, 0.2565], ["Ge", 0.75, 0.75, 0.2565], ["Ge", 0.125, 0.375, 0.2138], ["Ge", 0.375, 0.125, 0.2138], ["Ge", 0.125, 0.875, 0.2138], ["Ge", 0.375, 0.625, 0.2138], ["Ge", 0.625, 0.375, 0.2138], ["Ge", 0.875, 0.125, 0.2138], ["Ge", 0.625, 0.875, 0.2138], ["Ge", 0.875, 0.625, 0.2138], ["Ge", 0.0, 0.25, 0.171], ["Ge", 0.25, 0.0, 0.171], ["Ge", 0.0, 0.75, 0.171], ["Ge", 0.25, 0.5, 0.171], ["Ge", 0.5, 0.25, 0.171], ["Ge", 0.75, 0.0, 0.171], ["Ge", 0.5, 0.75, 0.171], ["Ge", 0.75, 0.5, 0.171], ["Ge", 0.125, 0.125, 0.1283], ["Ge", 0.375, 0.375, 0.1283], ["Ge", 0.125, 0.625, 0.1283], ["Ge", 0.375, 0.875, 0.1283], ["Ge", 0.625, 0.125, 0.1283], ["Ge", 0.875, 0.375, 0.1283], ["Ge", 0.625, 0.625, 0.1283], ["Ge", 0.875, 0.875, 0.1283], ["Ge", 0.997, 0.0064, 0.0845], ["Ge", 0.2494, 0.2506, 0.0846], ["Ge", 0.0029, 0.501, 0.0866], ["Ge", 0.2525, 0.7436, 0.0845], ["Ge", 0.5024, 0.0043, 0.0856], ["Ge", 0.7496, 0.247, 0.0824], ["Ge", 0.4972, 0.5033, 0.0845], ["Ge", 0.7482, 0.7529, 0.086], ["Ge", 0.1232, 0.378, 0.042], ["Ge", 0.3806, 0.1309, 0.0421], ["Ge", 0.1275, 0.8776, 0.0465], ["Ge", 0.3787, 0.6245, 0.0367], ["Ge", 0.6193, 0.3783, 0.0418], ["Ge", 0.8769, 0.1262, 0.0351], ["Ge", 0.6308, 0.8838, 0.043], ["Ge", 0.8823, 0.632, 0.0461], ["Ge", 0.9875, 0.2804, 0.9954], ["Ge", 0.274, 0.9785, 0.0061], ["Ge", 0.9874, 0.7748, 0.004], ["Ge", 0.2602, 0.4787, 0.9955], ["Ge", 0.4783, 0.2759, 0.9966], ["Ge", 0.7695, 0.9759, 0.9937], ["Ge", 0.4946, 0.7791, 0.0002], ["Ge", 0.7715, 0.4921, 0.0074], ["Mg", 0.096, 0.7763, 0.6058], ["O", 0.6238, 0.118, 0.4435], ["O", 0.0361, 0.6772, 0.8787], ["Ga", 0.8419, 0.9894, 0.8071], ["O", 0.6488, 0.5183, 0.7377], ["O", 0.6958, 0.9279, 0.789], ["Ga", 0.2338, 0.1205, 0.6981], ["Ga", 0.9231, 0.933, 0.5324], ["O", 0.2009, 0.0311, 0.9635], ["O", 0.5471, 0.7051, 0.6177], ["Mg", 0.1623, 0.9233, 0.9184], ["O", 0.0212, 0.8479, 0.7421], ["O", 0.0922, 0.1494, 0.7223], ["O", 0.6125, 0.6398, 0.43], ["O", 0.4648, 0.3271, 0.7808], ["O", 0.0066, 0.015, 0.8187], ["O", 0.4029, 0.8344, 0.8317], ["Ga", 0.7865, 0.2263, 0.8669], ["O", 0.3833, 0.1392, 0.8983], ["Ga", 0.32, 0.263, 0.523], ["O", 0.1337, 0.6229, 0.4472], ["O", 0.0668, 0.2621, 0.9496], ["O", 0.467, 0.4017, 0.8898], ["O", 0.0402, 0.9177, 0.5721], ["Ga", 0.0137, 0.4338, 0.711], ["Ga", 0.7457, 0.4552, 0.6984], ["Ga", 0.7978, 0.4407, 0.5385], ["Ga", 0.9773, 0.1816, 0.6618], ["Ga", 0.0491, 0.3419, 0.895], ["Ga", 0.8061, 0.4584, 0.9206], ["Ga", 0.6502, 0.5784, 0.6134], ["Ga", 0.2575, 0.5752, 0.7439], ["Ga", 0.1318, 0.5979, 0.8374], ["Ga", 0.5032, 0.4492, 0.7454], ["O", 0.9556, 0.0139, 0.6671], ["O", 0.8754, 0.8643, 0.9832], ["Ga", 0.7402, 0.1655, 0.5202], ["Mg", 0.0053, 0.4917, 0.5895], ["O", 0.2737, 0.2358, 0.6603], ["O", 0.0663, 0.7281, 0.961], ["Ga", 0.1598, 0.8207, 0.769], ["Ga", 0.878, 0.6997, 0.6813], ["O", 0.2161, 0.3086, 0.8877], ["O", 0.7139, 0.9183, 0.6316], ["O", 0.3529, 0.5876, 0.5566], ["Ga", 0.4517, 0.7943, 0.4976], ["O", 0.1639, 0.2172, 0.8055], ["O", 0.6093, 0.2155, 0.8562], ["Ga", 0.2556, 0.1738, 0.8522], ["O", 0.6012, 0.4769, 0.8152], ["O", 0.7393, 0.559, 0.9599], ["O", 0.2062, 0.9604, 0.6841], ["O", 0.9752, 0.9314, 0.4798], ["Mg", 0.3061, 0.4569, 0.8992], ["Ga", 0.0504, 0.9046, 0.6905], ["O", 0.7514, 0.3155, 0.9102], ["Ga", 0.3525, 0.0053, 0.7773], ["O", 0.6474, 0.4578, 0.654], ["Ga", 0.5578, 0.8666, 0.814], ["O", 0.129, 0.1599, 0.5379], ["Ga", 0.3068, 0.9186, 0.64], ["O", 0.3698, 0.0784, 0.8263], ["O", 0.4993, 0.3337, 0.7038], ["O", 0.996, 0.9211, 0.8983], ["O", 0.6347, 0.1905, 0.7616], ["O", 0.1525, 0.4786, 0.6163], ["O", 0.4302, 0.8689, 0.5469], ["O", 0.3179, 0.7735, 0.4698], ["O", 0.5597, 0.6833, 0.5172], ["O", 0.0803, 0.6957, 0.795], ["Ga", 0.0633, 0.0996, 0.7748], ["O", 0.2562, 0.0515, 0.6103], ["O", 0.4916, 0.9484, 0.4768], ["Ga", 0.7886, 0.0214, 0.6616], ["Ga", 0.6614, 0.6842, 0.9186], ["Ga", 0.4595, 0.7467, 0.7428], ["Ga", 0.0027, 0.0644, 0.8712], ["O", 0.3523, 0.3599, 0.9763], ["O", 0.0125, 0.7707, 0.6619], ["O", 0.7558, 0.7969, 0.4657], ["O", 0.1622, 0.0783, 0.8848], ["O", 0.7774, 0.6899, 0.6388], ["Ga", 0.8596, 0.4083, 0.7825], ["O", 0.4185, 0.5789, 0.7351], ["O", 0.1965, 0.9743, 0.7759], ["O", 0.816, 0.8006, 0.545], ["O", 0.3622, 0.1156, 0.7343], ["O", 0.9565, 0.2227, 0.8731], ["Ga", 0.9217, 0.7327, 0.7761], ["O", 0.2684, 0.609, 0.8693], ["O", 0.0119, 0.3941, 0.7649], ["Ga", 0.4845, 0.0152, 0.5327], ["O", 0.3631, 0.4577, 0.6433], ["Ga", 0.7759, 0.1665, 0.7314], ["O", 0.2693, 0.2941, 0.4732], ["Ga", 0.6136, 0.2977, 0.808], ["O", 0.5612, 0.483, 0.5768], ["O", 0.8145, 0.7547, 0.7312], ["O", 0.7685, 0.7989, 0.8975], ["O", 0.803, 0.0525, 0.861], ["O", 0.8799, 0.0969, 0.5378], ["O", 0.0162, 0.1681, 0.6074], ["O", 0.7208, 0.0116, 0.7121], ["Ga", 0.9867, 0.2211, 0.5531], ["Mg", 0.4033, 0.737, 0.585], ["O", 0.5715, 0.9425, 0.8675], ["O", 0.4591, 0.9412, 0.6479], ["O", 0.7169, 0.0194, 0.9465], ["O", 0.7707, 0.5474, 0.4998], ["O", 0.5789, 0.787, 0.7048], ["O", 0.5806, 0.7188, 0.7862], ["O", 0.4717, 0.9067, 0.7634], ["Mg", 0.2205, 0.1774, 0.9329], ["O", 0.8134, 0.1851, 0.6737], ["Ga", 0.7246, 0.6995, 0.5078], ["Ga", 0.3425, 0.191, 0.6041], ["Ga", 0.479, 0.5251, 0.5256], ["O", 0.5785, 0.7623, 0.9567], ["O", 0.7174, 0.5579, 0.8856], ["Ga", 0.6885, 0.8707, 0.7359], ["O", 0.0396, 0.3319, 0.6698], ["O", 0.3776, 0.8755, 0.9867], ["O", 0.7905, 0.5454, 0.5829], ["O", 0.2278, 0.5047, 0.7926], ["Ga", 0.3724, 0.7349, 0.8742], ["O", 0.8694, 0.383, 0.9862], ["O", 0.2074, 0.5207, 0.9457], ["Ga", 0.8524, 0.7019, 0.588], ["O", 0.9709, 0.4735, 0.9192], ["O", 0.8853, 0.106, 0.7672], ["O", 0.3183, 0.8688, 0.9014], ["O", 0.0026, 0.6575, 0.583], ["Ga", 0.5682, 0.51, 0.8683], ["O", 0.2619, 0.7857, 0.6152], ["O", 0.8095, 0.3418, 0.7321], ["O", 0.8418, 0.5751, 0.7888], ["O", 0.5137, 0.6562, 0.8859], ["O", 0.9476, 0.3766, 0.5504], ["O", 0.7813, 0.3144, 0.8173], ["Ga", 0.9225, 0.7956, 0.8742], ["O", 0.4367, 0.5229, 0.4716], ["Ga", 0.2973, 0.4786, 0.5912], ["O", 0.877, 0.8198, 0.8206], ["Ga", 0.5004, 0.3776, 0.6508], ["Ga", 0.4086, 0.9823, 0.8732], ["O", 0.4985, 0.2539, 0.6138], ["O", 0.2812, 0.7396, 0.745], ["O", 0.1717, 0.488, 0.7068], ["Ga", 0.1201, 0.0569, 0.5805], ["O", 0.8923, 0.5365, 0.6948], ["O", 0.5482, 0.2266, 0.9538], ["Ga", 0.5621, 0.3177, 0.5662], ["Ga", 0.2063, 0.3905, 0.6598], ["Ga", 0.1344, 0.3745, 0.8012], ["O", 0.3821, 0.1313, 0.5482], ["O", 0.1179, 0.116, 0.446], ["Ga", 0.5823, 0.8388, 0.6483], ["Ga", 0.7111, 0.9553, 0.8966], ["O", 0.4662, 0.3504, 0.5235], ["O", 0.7877, 0.254, 0.4762], ["O", 0.0665, 0.4451, 0.8459], ["Ga", 0.4876, 0.2108, 0.74], ["O", 0.2819, 0.3215, 0.5747], ["Ga", 0.5132, 0.2456, 0.9005], ["Ga", 0.6807, 0.5949, 0.7862], ["O", 0.7171, 0.3031, 0.5523], ["O", 0.6248, 0.0793, 0.5402], ["Ga", 0.0695, 0.6019, 0.9278]]}, "definitions": "The barrier for holes is the channel's valence edge less the insulator's, and that for electrons is the insulator's conduction edge less the channel's. By our own rule, the glass's valence edge passes over one filled level for every 20 anions, which in oxides usually puts it 0.2 to 0.7 eV under the highest, and with nitrogen can put it further. Its conduction edge passes over up to as many empty levels that are spread over fewer than ten atoms.", "run_times": ["r²SCAN and HSE06 on the channel's crystal in our DFT code (8 atoms): 44 s on 16 vCPUs (Intel Xeon).", "melt, quench and vibrations of the glass with PET-MAD, 6 runs (125 atoms): 1,055 to 1,255 s each on 4 vCPUs (Intel Xeon).", "r²SCAN relaxation of the glass in our DFT code, 6 runs (125 atoms): 165 to 654 s each on 16 vCPUs (AMD EPYC, Intel Xeon).", "levels of the glass in our DFT code, once with HSE06 and twice with dielectric-dependent PBE0, 6 runs (125 atoms): 412 to 789 s each on 16 vCPUs (AMD EPYC, Intel Xeon).", "melt and quench of the insulator on the channel with PET-MAD, 10 runs (256 atoms): 844 to 1,543 s each on 16 vCPUs (AMD EPYC, Intel Xeon).", "r²SCAN relaxation of the stack in our DFT code, 10 runs (256 atoms): 254 to 946 s each on 16 vCPUs (AMD EPYC, Intel Xeon)."]}